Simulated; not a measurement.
{"formula": "KTl2Ni2F7", "space_group": "I4/mmm", "property": "magnetic ground state among collinear orders", "method": {"name": "r²SCAN+U (U = 2.4 eV on Ni)", "program": "dft", "known_error": "On oxides and halides with a U in our tests, it told rightly whether a magnet has a net moment or is an antiferromagnet in 158 of 184, missed measured ordered moments by 0.3 μB on average, and gave an order to 10 of 11 that really have none. Its competing phases and elements may have used any of our builds. Put on one zero, their energies agreed within 0.13 meV per atom in nine of ten, but about one magnetic run in fifty ended in another state."}, "notes": ["The moments are spins alone, and a site's is that within a sphere whose radius is about 0.4 of its atom's shortest bond.", "A label such as F2 counts that element's sites, in the structure's order.", "The values with spin–orbit coupling rest on a further run, with no atom moved and the spins started along c. All the others leave it out.", "In our tests on five chlorides and bromides, the gap in r²SCAN with a U was up to 1.5 eV too narrow. We have tested no fluoride, whose gap may be several eV too narrow.", "With spin–orbit coupling a gap in r²SCAN+U is usually too narrow, so it needn't be nearer the real one than the gap without."], "caution": "Some of these results are doubtful; see the notes after them.", "structure": {"cell": {"a": 4.029, "c": 22.111}, "sites": [["K", "2a", 0, 0, 0], ["Tl", "4e", 0, 0, 0.1849], ["Ni", "4e", 0, 0, 0.4093], ["F", "2b", 0, 0, 0.5], ["F", "4e", 0, 0, 0.3196], ["F", "8g", 0, 0.5, 0.0897]], "relaxed_in": "r²SCAN+U (U = 2.4 eV on Ni)", "starting_structure": "a calculated one from the Alexandria database"}, "values": {"magnetic_order": "antiferromagnetic", "kind_of_order_is_decided_in_this_method": true, "net_moment_μB_per_formula_unit": 0.0, "site_moments_μB": {"Ni": [1.73, -1.73], "F2": [0.03, -0.03]}, "with_spin_orbit": {"sizes_of_spin_moments_μB": {"Ni": 1.73}}, "without_it_on_the_same_k_points": {"sizes_of_spin_moments_μB": {"Ni": 1.73}}, "list_of_orders": [{"order": "the ground state's order (spins opposed in all of the Ni–Ni pairs at 4.04 Å and half at 7.59 Å)", "energy_meV_per_magnetic_atom": -58}, {"order": "spins opposed in 4/5 of the Ni–Ni pairs at 4.04 Å and half at 7.59 Å", "energy_meV_per_magnetic_atom": -47}, {"order": "spins opposed in 3/5 of the Ni–Ni pairs at 4.04 Å and half at 7.59 Å", "energy_meV_per_magnetic_atom": -35}, {"order": "spins opposed in 2/5 of the Ni–Ni pairs at 4.04 Å and half at 7.59 Å", "energy_meV_per_magnetic_atom": -24}, {"order": "parallel spins", "energy_meV_per_magnetic_atom": 0}]}, "ground_state": {"method": "r²SCAN+U", "program": "dft", "energy_above_hull_meV_per_atom": 0}, "notes_on_the_results": {"notes": ["By their coarse meshes of k-points, the list's energies can be several meV off.", "Spins are opposed in all of the Ni–Ni pairs at 4.01 Å and in all at 4.03 Å. The pairs that F bridges at over 140° are Ni–F–Ni at 4.01 Å (180°) and 4.03 Å (179°), all opposed.", "This is the lowest state found from nine collinear starts. The list's distances and energies, per Ni, are from rougher runs with fewer k-points, on the structure relaxed from parallel spins. With the two compared states relaxed and with the full k-points, this state lies 58 meV per Ni below parallel spins. The list leaves out further states, from −11.6 up."]}}